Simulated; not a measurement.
{"formula": "La2OSeF2", "space_group": "R-3m", "property": "dielectric response", "method": {"name": "r²SCAN perturbation theory, at 0 K", "program": "dft", "known_error": "In our tests against measurements, in r²SCAN, electronic permittivities of main-group and closed-shell compounds were typically 4% too high (65 crystals), and static ones under 20 were 4% off (85, mostly measured at room temperature)."}, "notes": ["The indices and the reflectance, at normal incidence, hold well below the gap and above the vibrations, and the polarisability is by Clausius and Mossotti's relation. A single permittivity is a mean over directions, and the single index and the reflectance follow from the mean electronic permittivity. The principal indices are listed lowest first, and the birefringence is their spread.", "Tensors have x along a and y in the plane of a and b, and a Born tensor is that of the atom at its site's listed position, with a row for each direction of the field. An element's sites are numbered in the structure's order.", "The listed frequencies are harmonic, at Γ and transverse, with each degenerate set given once. Stability away from Γ wasn't calculated.", "The remaining notes are on the crystal's structure and ground state.", "The gap in r²SCAN is typically 20 to 30% too narrow, by our tests."], "caution": "Some of these results are doubtful; see the notes after them.", "values": {"static_permittivity": 15.7, "electronic_permittivity": 4.55, "ionic_permittivity": 11.2, "refractive_index": 2.13, "principal_refractive_indices": [2.106, 2.145, 2.145], "birefringence": 0.039, "reflectance_below_the_gap": 0.131, "electronic_polarisability_Å3_per_formula_unit": 14.4, "static_permittivity_tensor": [[15.7, 0, 0], [0, 15.7, 0], [0, 0, 15.9]], "electronic_permittivity_tensor": [[4.6, 0, 0], [0, 4.6, 0], [0, 0, 4.44]], "born_charges_e": [{"site": "La1", "mean": 3.82, "tensor": [[3.88, 0, 0], [0, 3.88, 0], [0, 0, 3.71]]}, {"site": "La2", "mean": 4.44, "tensor": [[4.27, 0, 0], [0, 4.27, 0], [0, 0, 4.79]]}, {"site": "O", "mean": -2.72, "tensor": [[-2.76, 0, 0], [0, -2.76, 0], [0, 0, -2.64]]}, {"site": "Se", "mean": -2.2, "tensor": [[-2.23, 0, 0], [0, -2.23, 0], [0, 0, -2.13]]}, {"site": "F1", "mean": -1.65, "tensor": [[-1.97, 0, 0], [0, -1.97, 0], [0, 0, -1.02]]}, {"site": "F2", "mean": -1.7, "tensor": [[-1.19, 0, 0], [0, -1.19, 0], [0, 0, -2.7]]}], "infrared_active_frequencies_cm-1": [55, 98, 121, 145, 189, 190, 257, 330, 365, 507], "permittivity_that_each_adds": [0.0, 0.04, 2.33, 2.83, 2.36, 0.0, 2.43, 0.87, 0.26, 0.08], "other_optical_frequencies_cm-1": [60, 92, 116, 124, 171, 218, 242, 249, 300, 315, 369, 381], "highest_polar_longitudinal_frequency_cm-1": 536}, "structure": {"cell": {"a": 4.154, "c": 44.643}, "sites": [["La", "6c", 0, 0, 0.1332], ["La", "6c", 0, 0, 0.2934], ["O", "6c", 0, 0, 0.1862], ["Se", "6c", 0, 0, 0.4207], ["F", "6c", 0, 0, 0.0358], ["F", "6c", 0, 0, 0.348]], "relaxed_in": "r²SCAN", "starting_structure": "a calculated one from the Open Quantum Materials Database"}, "ground_state": {"method": "r²SCAN", "program": "dft", "energy_above_hull_meV_per_atom": 16, "magnetic_order": "none"}, "notes_on_the_results": {"notes": ["The k-mesh may be coarse for the vibrations. It wasn't refined further, since a small error in their forces would change the static permittivity by under 4%.", "Of the 11.2 that the ions add to the mean permittivity, 2.83 comes from the vibration at 145 cm⁻¹ (kinetic energy 52% Se, 31% La and 16% F), 2.43 from that at 257 cm⁻¹ (92% O) and 2.36 from that at 189 cm⁻¹ (81% F and 19% La). The lowest vibration that adds 0.1 or more is at 121 cm⁻¹ (79% Se and 19% La), and adds 2.33. The polar vibrations' mean frequency, weighted by what each adds and taken over inverse squares, is 166 cm⁻¹.", "The lowest optical vibration's kinetic energy is 84% La and 11% F, and the highest one's 78% O, 11% La and 11% F.", "The structure's symmetry forbids piezoelectricity.", "The remaining notes are on the crystal's structure and ground state.", "The crystal lies 16 meV per atom above another structure of this formula, one from OQMD in space group P6_3/m."]}, "run_times": {"this_property": ["r²SCAN DFPT Γ-point phonons, permittivity and Born charges with their ground state (12 atoms, 49 k-points, 49-point k-mesh for the density and further k-points of its own for the field's response): 29 s on 16 vCPUs (AMD EPYC)."]}}